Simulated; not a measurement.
{"formula": "K5PaTe5", "space_group": "C2/m", "property": "Bader charges", "method": {"name": "r²SCAN+rVV10, with Bader's analysis of the density", "program": "our DFT code", "known_error": "In our tests on over 100 crystals, our DFT code's and VASP's mean charges of an element differed by 0.01 e in the median, and by about 0.3 e at most, in perchlorates, where our DFT code's match a calculation with all the electrons."}, "notes": ["A Bader charge is not an oxidation state: in a salt it's usually smaller, and in an alloy it also counts how the atoms share the space.", "Our own script averages the atoms' charges, and gives any maximum of the density on a bond between two like atoms of a non-metal or metalloid to those atoms.", "The values leave out spin–orbit coupling.", "The remaining notes are on the crystal's structure and ground state.", "Few compounds of Pa have been made, so a missing competing phase is likelier than usual.", "The gap in r²SCAN+rVV10 is typically 20 to 30% too narrow, by our tests.", "With spin–orbit coupling a gap in r²SCAN+rVV10 is usually too narrow, so it needn't be nearer the real one than the gap without."], "values": {"mean_charges_e": {"K": 0.79, "Pa": 1.98, "Te": -1.18}, "mean_basin_volumes_Å3": {"K": 23.1, "Pa": 23.3, "Te": 56.9}}, "structure": {"cell": {"a": 15.93, "b": 6.517, "c": 9.455, "beta": 109.07}, "sites": [["K", "2a", 0, 0, 0], ["K", "4i", 0.3032, 0, 0.1813], ["K", "4i", 0.3244, 0, 0.6545], ["Pa", "2c", 0, 0, 0.5], ["Te", "2d", 0, 0.5, 0.5], ["Te", "4i", 0.1369, 0, 0.3494], ["Te", "4i", 0.1445, 0, 0.8001]], "relaxed_in": "r²SCAN+rVV10", "starting_structure": "a calculated one from the Alexandria database"}, "ground_state": {"method": "r²SCAN+rVV10", "program": "our DFT code", "energy_above_hull_meV_per_atom": 56, "magnetic_order": "none"}, "notes_on_the_results": {"notes": ["The basins leave out 9% of the cell, where the density is under 0.001 electrons per bohr³."]}, "run_times": {"this_property": ["Our DFT code, r²SCAN+rVV10 single point with Bader charges (11 atoms, 100 k-points): 27 s on 16 vCPUs (Intel Xeon)."]}}